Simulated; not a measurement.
{"formula": "LaNiPdSi2", "space_group": "I-4m2", "property": "surface energy and work function", "of": {"face": "(1 0 3)", "terminations": ["Ni, with Si at 0.34 Å beneath it as cut", "Pd, with Si at 0.34 Å beneath it as cut"]}, "method": {"name": "r²SCAN on a slab", "program": "dft", "known_error": "In our r²SCAN tests, work functions were 0.2 eV too low on average and up to 0.7 (37 faces of 16 crystals), and five elements' mean surface energies within 21% of measurement; compounds' are untested."}, "notes": ["The slab has no spin, so any moment that Ni would take up at the face is left out.", "The surface stress is rough: in our test on one face of a metal, it went from 0.8 to 1.9 N/m with the mesh and the thickness.", "The cut breaks 11.9 La–Si (3.22 Å), 8.9 La–Ni (3.23 Å), 8.9 La–Pd (3.23 Å), 6.0 Ni–Pd (2.97 Å), 3.0 Ni–Si (2.42 Å), 3.0 Pd–Si (2.42 Å) and 3.0 Si–Si (2.49 Å) bonds per nm², for the two new faces together.", "The slab's two sides differ, so its energy and stress are their means, and any pair of numbers is in the order of the terminations.", "The slab is bare and stoichiometric. A learned potential (PET-OMat) chose its cut and starting positions, from which r²SCAN relaxed it, with its middle held. A reconstruction may have been missed, and no other thickness was tried."], "values": {"mean_surface_energy_J_per_m2": 1.19, "work_function_eV": [3.68, 3.67], "mean_tensile_surface_stress_averaged_over_directions_N_per_m": 0.6, "outer_atoms_move_out_from_slab_middle_A": [{"Ni": -0.48}, {"Pd": -0.22}]}, "structure": {"cell": {"a": 4.206, "c": 9.8}, "sites": [["La", "2a", 0, 0, 0], ["Ni", "2c", 0, 0.5, 0.25], ["Pd", "2d", 0, 0.5, 0.75], ["Si", "4e", 0, 0, 0.3731]], "relaxed_in": "r²SCAN", "starting_structure": "a calculated one from the Alexandria database", "slab": {"atoms": 30, "thickness_A": 15.5, "surface_cell": {"a": 4.21, "b": 8.26, "gamma": 104.7}}}, "ground_state": {"method": "r²SCAN", "program": "dft", "energy_above_hull_meV_per_atom": 32, "magnetic_order": "none"}, "run_times": {"this_property": ["The learned potential PET-OMat, first guess at the structure, which DFT may not use (5 atoms): 11 s on 4 vCPUs (AMD EPYC).", "The learned potential PET-OMat, screening and relaxations of candidate slabs, 3 runs (at most 112 atoms): from 25 s (1 face) to 2.7 min (13 faces) on 16 vCPUs (AMD EPYC), summing to 3.6 min.", "r²SCAN relaxation in a fixed cell, 6 runs (cell with vacuum): from 39 s (15 atoms, 81 k-points, 5 steps) to 2.0 min (30 atoms, 45 k-points, 5 steps) on 16 vCPUs, summing to 7.0 min.", "r²SCAN single point, 9 runs: from 26 s (20 atoms, 169 k-points, cell with vacuum) to 3.0 min (40 atoms, 70 k-points, cell with vacuum) on 16 vCPUs, summing to 13 min.", "r²SCAN single point, 3 runs (5 atoms): from 1.8 min to 2.9 min (both of those: 2,366 k-points) on 4 vCPUs (Intel Xeon), summing to 6.7 min.", "Together these used 6.7 vCPU-hours.", "These runs were for 6 cuts of its faces together."]}}